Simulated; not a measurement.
{"formula": "K3Cu3As2", "space_group": "R-3m", "property": "Seebeck coefficient against doping and temperature", "of": {"carriers": "holes"}, "method": {"name": "Boltzmann equation at a constant relaxation time, on r²SCAN's bands with spin–orbit coupling", "program": "The DFT code and BoltzTraP2 26.3.1", "known_error": "In our only tests with gaps over 1 eV in r²SCAN, on three oxides and TiCoSb, whose gaps reach 2.2 eV, it fell short of all 14 measured coefficients, typically by a third."}, "notes": ["BoltzTraP2 interpolated the bands from 240 k-points that symmetry leaves distinct, and misses further points near the edges by about 1 meV.", "Each mass is that of one parabolic band with as many holes and the same conductivity or Seebeck coefficient.", "The values without an axis are for grains of all orientations side by side.", "While one sign of carrier conducts, the coefficient depends on how the relaxation time changes with energy, and not on its length. The second set of values has scattering in proportion to the density of states, which in doped crystals missed measurements by more, nearly always falling short, and sometimes had the wrong sign.", "Doping only moves the Fermi level in the static crystal's bands, which is crude at 10²¹ per cm³. Phonon drag and polarons are left out, and whether the crystal can be so doped or so heated isn't calculated.", "The remaining notes are on the crystal's structure and ground state.", "The gap in r²SCAN is typically 20 to 30% too narrow, by our tests."], "caution": "Some of these results are doubtful; see the notes after them.", "structure": {"cell": {"a": 5.749, "c": 20.505}, "sites": [["K", "3a", 0, 0, 0], ["K", "6c", 0, 0, 0.4105], ["Cu", "9d", 0.5, 0, 0.5], ["As", "6c", 0, 0, 0.2469]], "relaxed_in": "r²SCAN", "starting_structure": "a calculated one from the Materials Project"}, "values": {"net_doping_per_cm3": [1e+18, 1e+19, 1e+20, 1e+21], "seebeck_coefficient_microvolt_per_K": {"300 K": [576, 382, 213, 112], "600 K": [730, 532, 340, 170], "900 K": [770, 589, 392, 202]}, "seebeck_coefficient_with_scattering_by_density_of_states_microvolt_per_K": {"300 K": [464, 270, 104, 20], "600 K": [602, 404, 215, 72], "900 K": [640, 485, 291, 119]}, "seebeck_coefficient_by_axis_microvolt_per_K": {"a": {"300 K": [572, 377, 207, 95], "600 K": [714, 516, 323, 153], "900 K": [753, 574, 378, 189]}, "c": {"300 K": [604, 410, 248, 170], "600 K": [790, 592, 398, 213], "900 K": [816, 629, 431, 233]}}, "conductivity_over_relaxation_time_1e18_per_ohm_m_s": {"300 K": [0.019, 0.19, 1.8, 15], "600 K": [0.015, 0.15, 1.4, 13], "900 K": [0.011, 0.11, 1.1, 10]}, "conductivity_over_relaxation_time_by_axis_1e18_per_ohm_m_s": {"a": {"300 K": [0.025, 0.25, 2.3, 18], "600 K": [0.017, 0.17, 1.7, 14], "900 K": [0.012, 0.12, 1.2, 11]}, "c": {"300 K": [0.0081, 0.08, 0.78, 9.8], "600 K": [0.0093, 0.093, 0.94, 10], "900 K": [0.0092, 0.091, 0.91, 9.1]}}, "undoped_seebeck_coefficient_microvolt_per_K": {"900 K": -616}, "undoped_seebeck_coefficient_with_scattering_by_density_of_states_microvolt_per_K": {"900 K": -770}, "undoped_seebeck_coefficient_by_axis_microvolt_per_K": {"a": {"900 K": -654}, "c": {"900 K": -454}}, "undoped_conductivity_over_relaxation_time_1e18_per_ohm_m_s": {"900 K": 0.0028}, "undoped_conductivity_over_relaxation_time_by_axis_1e18_per_ohm_m_s": {"a": {"900 K": 0.0034}, "c": {"900 K": 0.0016}}, "undoped_carriers_of_each_sign_per_cm3": {"900 K": 4.2e+16}, "fermi_level_below_the_valence_band_top_eV": {"300 K": [-0.1, -0.04, 0.03, 0.14], "600 K": [-0.28, -0.16, -0.04, 0.1], "900 K": [-0.5, -0.33, -0.14, 0.05]}, "conductivity_mass_in_electron_masses": {"300 K": [1.5, 1.5, 1.6, 1.9], "600 K": [1.9, 1.9, 2.0, 2.2], "900 K": [2.5, 2.5, 2.5, 2.8]}, "seebeck_mass_in_electron_masses": {"300 K": [1.9, 1.9, 2.3, 4.1], "600 K": [3.1, 3.1, 3.2, 3.7], "900 K": [3.3, 3.3, 3.3, 3.3]}, "highest_power_factor_over_relaxation_time_1e10_W_per_m_K2_s": {"300 K": 19, "600 K": 36, "900 K": 41}, "doping_at_that_power_factor_per_cm3": {"300 K": 1e+21, "600 K": 1e+21, "900 K": 1e+21}, "seebeck_coefficient_at_that_power_factor_microvolt_per_K": {"300 K": 112, "600 K": 170, "900 K": 202}, "gap_of_these_bands_eV": 1.42}, "ground_state": {"method": "r²SCAN", "program": "dft", "energy_above_hull_meV_per_atom": 0, "magnetic_order": "none"}, "notes_on_the_results": {"notes": ["The undoped crystal's own electrons and holes change the coefficient by 10 μV/K or more up to 10¹⁸ per cm³ at 900 K, and the second set's often at heavier doping and lower temperature too. Those values hang on the gap, and on giving electrons and holes the same relaxation time. r²SCAN usually makes a gap too narrow. HSE06 gives these bands a gap of 2.04 eV.", "The bands have a gap of 1.42 eV, against a gap of 1.45 eV without spin–orbit coupling.", "Within 0.3 eV of their top, the valence bands have maxima at the zone-boundary point k = (0, 0, 1.5) (one valley), at the zone-boundary point k = (0, 0, 1.5) (one valley, 0.06 eV lower) and at the zone-boundary point k = (0, 0.5, 1) (3 valleys, 0.14 eV lower). Here k is in the reciprocal axes of the conventional cell. Valleys with a barrier of under 15 meV between them count as one.", "The undoped values hang on the gap, and the coefficient above all on the assumption that electrons and holes have the same relaxation time. At 900 K they hold only for a perfect crystal, since a real one's defects can outnumber so few carriers. At 300 and 600 K the gap is too wide for the sums to give them.", "The highest power factor is sought among the dopings of 10¹⁷ to 10²¹ per cm³ that give the coefficient the carriers' own sign, and leave the Fermi level within 0.5 eV of the gap. At 300, 600 and 900 K it is still rising at one of those limits."]}, "run_times": {"this_property": ["r²SCAN+SOC single point with band energies, 3 runs (8 atoms, 4×4×4 k-mesh): from 11 s (bands at 32 k-points) to 28 s (bands at 114 k-points) on 16 vCPUs (AMD EPYC), summing to 60 s.", "BoltzTraP2, band interpolation and Boltzmann transport (8 atoms, 8 bands, 240 irreducible k-points): 4 s on 4 vCPUs (Intel Xeon).", "BoltzTraP2, band interpolation and search for valleys (8 atoms, 8 bands, 240 irreducible k-points): 2 s on 4 vCPUs (Intel Xeon).", "Together these used 16 vCPU-minutes."]}}